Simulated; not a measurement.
{"formula": "CaTi11O20", "space_group": "P-1", "property": "band gap and magnetic moments under pressure", "method": {"name": "r²SCAN+U (U = 1.4 eV on Ti), from cells of slightly less and more volume with the shape and atoms relaxed, at 0 K", "program": "dft", "known_error": "In our tests of r²SCAN on nine mostly stiff crystals without moments, the gap's dE/d ln V was on average 1.0 eV from the measured one and its dE/dP 7 meV per GPa, though a soft crystal's error per GPa can be many times that, and those tests say nothing of a magnet's slopes."}, "notes": ["The remaining notes are on the crystal's structure and ground state.", "r²SCAN+U can choose the wrong magnetic order, or give one to a crystal that really has none.", "A U can give moments to a compound with one d electron that really has none, as it does the metal SrVO₃, and VO₂, whose ions really pair."], "caution": "The crystal's structure or ground state is in some doubt; see the notes after the results.", "structure": {"cell": {"a": 7.204, "b": 7.735, "c": 13.234, "alpha": 90.58, "beta": 92.98, "gamma": 104.35}, "sites": [["Ca", "2i", 0.0729, 0.1514, 0.2334], ["Ti", "2i", 0.1376, 0.3613, 0.714], ["Ti", "2i", 0.1733, 0.5691, 0.0736], ["Ti", "2i", 0.1752, 0.4209, 0.4843], ["Ti", "2i", 0.1845, 0.284, 0.9182], ["Ti", "2i", 0.1911, 0.06, 0.5703], ["Ti", "2i", 0.1851, 0.9229, 0.9991], ["Ti", "2i", 0.2013, 0.8063, 0.4199], ["Ti", "2i", 0.4594, 0.5654, 0.2907], ["Ti", "2i", 0.4825, 0.7754, 0.6305], ["Ti", "2i", 0.4863, 0.7045, 0.8753], ["Ti", "2i", 0.4875, 0.067, 0.7952], ["O", "2i", 0.0058, 0.8371, 0.5254], ["O", "2i", 0.0037, 0.1171, 0.6717], ["O", "2i", 0.0047, 0.3938, 0.8261], ["O", "2i", -0.0032, 0.6791, 0.9729], ["O", "2i", 0.0005, 0.5537, 0.398], ["O", "2i", 0.0228, 0.0418, 0.9033], ["O", "2i", 0.3164, 0.3228, 0.6], ["O", "2i", 0.3138, 0.3785, 0.3684], ["O", "2i", 0.324, 0.6741, 0.5146], ["O", "2i", 0.319, 0.955, 0.6677], ["O", "2i", 0.3252, 0.5342, 0.9538], ["O", "2i", 0.3349, 0.4463, 0.1695], ["O", "2i", 0.3401, 0.8253, 0.0988], ["O", "2i", 0.3334, 0.8817, 0.8742], ["O", "2i", 0.3339, 0.1814, 0.0262], ["O", "2i", 0.333, 0.0526, 0.4523], ["O", "2i", 0.3393, 0.2584, 0.7968], ["O", "2i", 0.358, 0.7615, 0.3041], ["O", "2i", 0.3485, 0.584, 0.7353], ["O", "2i", 0.3807, 0.1167, 0.2344]], "relaxed_in": "r²SCAN+U (U = 1.4 eV on Ti)", "starting_structure": "a guess, made by putting other elements into another crystal's structure, and relaxing or resizing it with learned potentials"}, "values": {"gap_slope_with_pressure_meV_per_GPa": -30.9, "gap_slope_with_log_volume_eV": 4.4, "least_direct_gap_slope_with_log_volume_eV": null, "log_moment_slope_with_log_volume": 0.28, "hydrostatic_bulk_modulus_GPa": 142}, "ground_state": {"method": "r²SCAN+U", "program": "dft", "energy_above_hull_meV_per_atom": 19, "band_gap_eV": 0.57, "magnetic_order": "antiferromagnetic", "kind_of_order_is_decided_in_this_method": false}, "notes_on_the_results": {"notes": ["With 2% less and more volume (steps of 0.02 in ln V), and the shape and atoms relaxed, in the same magnetic order, the pressure changes by +2.96 and −2.74 GPa, which is a bulk modulus of 142 GPa. Each 1% of volume changes a by 0.51%, b by 0.28% and c by 0.22%, and the angles too.", "The r²SCAN+U gap changes by −87 meV when squeezed and by +89 meV when stretched, so dE/d ln V is 4.40 eV and dE/dP is −30.9 meV per GPa.", "The least direct gap is given no slope, since the cell folds the bands of a smaller one.", "The integral of the spin density's size, which is 0.19 μB per atom, changes by −0.62% when squeezed and by +0.51% when stretched, so d ln m/d ln V is 0.28.", "The remaining notes are on the crystal's structure and ground state.", "The magnetic order is undecided, since the lowest states are too close to rank with confidence."]}, "run_times": {"this_property": ["r²SCAN+U relaxation in a fixed cell, 11 runs (128 atoms, 36 k-points, spin-polarised): from 7.4 min (5 steps) to 15 min (10 steps) on 32 vCPUs, summing to 2.3 h.", "r²SCAN+U single point with band energies, 3 runs (128 atoms, 36 k-points, spin-polarised): from 4.4 min (bands at 20 k-points) to 5.9 min (bands at 21 k-points) on 16 vCPUs (AMD EPYC), summing to 15 min.", "Together these used 76 vCPU-hours."]}}